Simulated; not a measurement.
{"material": "amorphous La₁O₁.₀₉N₀.₂₇ on Si", "family": "amorphous insulators on silicon, germanium and other cubic channels", "design": {"channel": "Si", "host": "La", "guest": null, "share": 0.3, "nitrogen": 0.2}, "what": "one periodic stack of amorphous La₁O₁.₀₉N₀.₂₇ and Si(001), with two interfaces", "formula": "La43N15O58Si88", "method": "A stack is periodic, with two abrupt interfaces on Si(001), and has no native oxide, interlayer, hydrogen or fixed charge. The insulator has just enough extra anions to take the electrons of the faces' cut bonds. The insulator was melted and quenched between the faces by the learned potential PET-MAD, with every mass set to 25 u, under restraints that keep the channel whole, its back bonds free of anions, the anions apart and the film unpolarised. Then r²SCAN relaxed it for up to about eight steps at one k-point, with the channel's inner planes held, and lined up the two sides by the potentials at their atoms. The insulator's edges are medians over 6 cells of the glass alone, which PET-MAD quenched and r²SCAN relaxed. They are from PBE0 with 1/ε∞ of exact exchange, in one snapshot of PET-MAD's zero-point and 300 K vibrations. The channel's edges are HSE06's at r²SCAN's lattice, with the valence edge raised as spin–orbit coupling raises r²SCAN's. The code is our DFT code, but for the channel's lattice and spin–orbit shift and the glass's ε∞, which are VASP's.", "check_against_measurements": {"summary": "This method failed its check, against internal photoemission from one group on 12 channels and photoemission from seven groups on silicon. Between channels, a change in the insulator's conduction edge over the channel's valence edge was 0.68 eV off (root mean square), where 0.5 was allowed and predicting no change gives 0.70. A change of insulator was 0.69 eV off for electrons, against 0.64, and 0.87 for holes, against 0.92. Without silica, both were about twice as far off as predicting no change. Against internal photoemission, the conduction edges of insulators other than silica lay 0.5 eV too low on silicon, on average, and 0.5 eV too high on germanium. Barriers for holes were 0.7 eV too high on average, and Al₂O₃'s and HfO₂'s on silicon 0.9 to 2.3 eV too high. Nine of the alloy channels weren't compared, SiGe among them. The channel's gap, which the barrier for electrons subtracts, is unchecked, as are the density, the permittivity and the bonds.", "properties": {}}, "caveats": ["The potential feels no long-range field, and it sets where the ions near the interface end up, and so the interface's dipole. Melting eight pairs again in r²SCAN moved their mean barriers by up to 0.7 eV, and the standard errors leave that out.", "A stack has a gap if r²SCAN gives it over 0.3 eV at its one k-point. The others are averaged in, and the mean is unsound if they are the majority.", "By our own rule, a cell is partly crystallised if its cations' strongest Bragg peak is over half a perfect crystal's. Glassy ones have 0.15 to 0.4 of it, and some lie between.", "The hybrid's gaps of these glasses can miss those of real films by about 2 eV either way. Silica's is 9.9 eV against a measured 8.9 (Afanas'ev and Stesmans, 2000)."], "against_photoemission": "This very pair wasn't compared. In the check's AlLaO₃ on Si, the insulator's conduction edge over the channel's valence edge is within 0.1 eV of one group's measured value, and the barrier for holes is 0.36 eV above what follows from that group's gap of the insulator. In the check's LaLuO₃ on Si, the insulator's conduction edge over the channel's valence edge is 0.12 eV below one group's measured value, and the barrier for holes is 0.21 eV above what follows from that group's gap of the insulator. In the check's LaScO₃ on Si, the insulator's conduction edge over the channel's valence edge is 0.18 eV below one group's measured value, and the barrier for holes is within 0.1 eV of what follows from that group's gap of the insulator. Nitrogen moves the valence edge, and this design may miss by another amount.", "this_stack": {"electron_barrier_ev": 0.814, "hole_barrier_ev": 1.277, "r2scan_gap_at_one_k_point_ev": 0.175}, "mean_of_all_stacks": {"electron_barrier_ev": 1.034, "hole_barrier_ev": 1.057, "percent_with_a_gap": 60.0}, "partly_crystallised": false, "strongest_bragg_peak_of_the_cations": 0.371, "mean_atom_of_the_channel_faces": {"bonds_to_insulator_anions": 1.875, "bonds_to_insulator_cations": 0.0, "bonds_along_the_face": 0.125, "share_with_under_four_bonds": 0.0}, "largest_force_left_ev_angstrom": 0.659, "quench_ps": 14.1, "structure_from_learned_potential": {"lattice_angstrom": [[10.88, 0.0, 0.0], [0.0, 10.88, 0.0], [0.0, 0.0, 32.686]], "sites_fractional": [["Si", 0.038, 0.0473, 0.4189], ["Si", 0.2044, 0.2186, 0.418], ["Si", 0.0194, 0.5154, 0.4153], ["Si", 0.2271, 0.7276, 0.4194], ["Si", 0.5164, 0.0109, 0.4157], ["Si", 0.7355, 0.2235, 0.4173], ["Si", 0.5293, 0.5193, 0.4189], ["Si", 0.7295, 0.7446, 0.4185], ["Si", 0.1235, 0.3713, 0.3737], ["Si", 0.3667, 0.1248, 0.3782], ["Si", 0.1244, 0.8791, 0.3786], ["Si", 0.376, 0.622, 0.3779], ["Si", 0.6298, 0.3737, 0.3768], ["Si", 0.8816, 0.1245, 0.3744], ["Si", 0.6227, 0.8734, 0.3727], ["Si", 0.8758, 0.6319, 0.3773], ["Si", 0.9981, 0.2511, 0.3317], ["Si", 0.2501, 0.9979, 0.3344], ["Si", 0.0003, 0.7553, 0.3345], ["Si", 0.2522, 0.4989, 0.3339], ["Si", 0.4968, 0.2505, 0.3353], ["Si", 0.7528, 0.9998, 0.333], ["Si", 0.496, 0.7469, 0.3332], ["Si", 0.7528, 0.5017, 0.3346], ["Si", 0.125, 0.125, 0.2912], ["Si", 0.375, 0.375, 0.2912], ["Si", 0.125, 0.625, 0.2912], ["Si", 0.375, 0.875, 0.2912], ["Si", 0.625, 0.125, 0.2912], ["Si", 0.875, 0.375, 0.2912], ["Si", 0.625, 0.625, 0.2912], ["Si", 0.875, 0.875, 0.2912], ["Si", 0.0, 0.0, 0.2496], ["Si", 0.25, 0.25, 0.2496], ["Si", 0.0, 0.5, 0.2496], ["Si", 0.25, 0.75, 0.2496], ["Si", 0.5, 0.0, 0.2496], ["Si", 0.75, 0.25, 0.2496], ["Si", 0.5, 0.5, 0.2496], ["Si", 0.75, 0.75, 0.2496], ["Si", 0.125, 0.375, 0.208], ["Si", 0.375, 0.125, 0.208], ["Si", 0.125, 0.875, 0.208], ["Si", 0.375, 0.625, 0.208], ["Si", 0.625, 0.375, 0.208], ["Si", 0.875, 0.125, 0.208], ["Si", 0.625, 0.875, 0.208], ["Si", 0.875, 0.625, 0.208], ["Si", 0.0, 0.25, 0.1664], ["Si", 0.25, 0.0, 0.1664], ["Si", 0.0, 0.75, 0.1664], ["Si", 0.25, 0.5, 0.1664], ["Si", 0.5, 0.25, 0.1664], ["Si", 0.75, 0.0, 0.1664], ["Si", 0.5, 0.75, 0.1664], ["Si", 0.75, 0.5, 0.1664], ["Si", 0.125, 0.125, 0.1248], ["Si", 0.375, 0.375, 0.1248], ["Si", 0.125, 0.625, 0.1248], ["Si", 0.375, 0.875, 0.1248], ["Si", 0.625, 0.125, 0.1248], ["Si", 0.875, 0.375, 0.1248], ["Si", 0.625, 0.625, 0.1248], ["Si", 0.875, 0.875, 0.1248], ["Si", 0.9987, 0.9991, 0.0806], ["Si", 0.2526, 0.2486, 0.0836], ["Si", 0.0044, 0.4946, 0.0829], ["Si", 0.2529, 0.7511, 0.0809], ["Si", 0.5048, 0.9919, 0.0835], ["Si", 0.7521, 0.2523, 0.0817], ["Si", 0.4978, 0.5007, 0.0813], ["Si", 0.7562, 0.7485, 0.0843], ["Si", 0.1373, 0.3768, 0.0402], ["Si", 0.3729, 0.1134, 0.0441], ["Si", 0.1228, 0.8704, 0.0374], ["Si", 0.3854, 0.6349, 0.0371], ["Si", 0.6241, 0.3751, 0.0394], ["Si", 0.8821, 0.1353, 0.0378], ["Si", 0.6386, 0.8728, 0.0417], ["Si", 0.8807, 0.6242, 0.043], ["Si", 0.0348, 0.2393, 0.996], ["Si", 0.2341, 0.0154, 0.9989], ["Si", 0.0226, 0.7146, 0.9973], ["Si", 0.2475, 0.5171, 0.9975], ["Si", 0.5134, 0.2149, 0.0035], ["Si", 0.7382, 0.021, 0.0004], ["Si", 0.5474, 0.7323, 0.9963], ["Si", 0.7399, 0.5252, 0.001], ["La", 0.3682, 0.1294, 0.506], ["O", 0.4956, 0.9681, 0.4627], ["O", 0.455, 0.67, 0.6574], ["La", 0.4411, 0.9532, 0.701], ["N", 0.1439, 0.4765, 0.653], ["O", 0.1259, 0.6058, 0.9847], ["O", 0.2341, 0.0689, 0.6995], ["O", 0.9293, 0.9057, 0.8868], ["La", 0.4462, 0.6695, 0.9042], ["O", 0.0946, 0.7276, 0.8374], ["La", 0.979, 0.5046, 0.9218], ["N", 0.9885, 0.7755, 0.548], ["La", 0.2894, 0.0859, 0.82], ["O", 0.8601, 0.2572, 0.6654], ["La", 0.5634, 0.7036, 0.5055], ["O", 0.4943, 0.4803, 0.4656], ["La", 0.0266, 0.5673, 0.7896], ["O", 0.2006, 0.395, 0.8697], ["O", 0.3401, 0.8351, 0.8726], ["La", 0.0834, 0.6585, 0.6004], ["O", 0.6274, 0.6334, 0.4291], ["N", 0.5734, 0.1459, 0.532], ["O", 0.5157, 0.485, 0.882], ["O", 0.9643, 0.4596, 0.4573], ["N", 0.2222, 0.2677, 0.4667], ["La", 0.2433, 0.6281, 0.6938], ["La", 0.7848, 0.0622, 0.6982], ["O", 0.3999, 0.6509, 0.5419], ["N", 0.6493, 0.3457, 0.6085], ["N", 0.7224, 0.5606, 0.6899], ["O", 0.826, 0.5787, 0.8894], ["O", 0.1319, 0.077, 0.8851], ["La", 0.6951, 0.5396, 0.8308], ["La", 0.0986, 0.919, 0.716], ["La", 0.1152, 0.8861, 0.506], ["O", 0.5581, 0.3561, 0.8104], ["O", 0.6196, 0.8336, 0.7263], ["O", 0.7505, 0.8055, 0.4631], ["La", 0.721, 0.0315, 0.4933], ["O", 0.41, 0.1627, 0.8764], ["La", 0.2509, 0.2626, 0.918], ["O", 0.9725, 0.7348, 0.9505], ["O", 0.7889, 0.9767, 0.9563], ["O", 0.2412, 0.5667, 0.7759], ["La", 0.6691, 0.5691, 0.6083], ["La", 0.3574, 0.4316, 0.8201], ["O", 0.0638, 0.1745, 0.5875], ["La", 0.4922, 0.1857, 0.6025], ["La", 0.9165, 0.5641, 0.5226], ["La", 0.8534, 0.217, 0.5931], ["O", 0.3074, 0.8027, 0.7303], ["N", 0.3644, 0.3179, 0.5462], ["La", 0.2901, 0.4784, 0.5027], ["La", 0.2859, 0.7647, 0.801], ["O", 0.8764, 0.598, 0.6086], ["N", 0.7299, 0.2256, 0.7494], ["La", 0.9894, 0.2558, 0.4879], ["La", 0.4909, 0.0173, 0.9217], ["La", 0.6161, 0.3866, 0.9326], ["La", 0.9486, 0.9044, 0.813], ["O", 0.6182, 0.111, 0.9879], ["La", 0.5342, 0.6187, 0.721], ["La", 0.5144, 0.2224, 0.7525], ["La", 0.8284, 0.8557, 0.5909], ["La", 0.6376, 0.3483, 0.5173], ["N", 0.1149, 0.5112, 0.546], ["N", 0.9956, 0.0353, 0.4686], ["La", 0.1888, 0.3487, 0.5913], ["O", 0.2861, 0.9689, 0.955], ["O", 0.298, 0.2227, 0.6365], ["O", 0.3032, 0.262, 0.7804], ["N", 0.4757, 0.0253, 0.7862], ["O", 0.1566, 0.9373, 0.79], ["O", 0.5618, 0.1344, 0.6837], ["La", 0.4107, 0.7862, 0.5998], ["O", 0.1277, 0.6142, 0.4298], ["O", 0.051, 0.3716, 0.7359], ["O", 0.7222, 0.2453, 0.8986], ["O", 0.8158, 0.4499, 0.9653], ["O", 0.2658, 0.7762, 0.4637], ["O", 0.2091, 0.7942, 0.641], ["O", 0.5129, 0.813, 0.9546], ["O", 0.8098, 0.7362, 0.7926], ["O", 0.8661, 0.3498, 0.5388], ["O", 0.2585, 0.9844, 0.5504], ["O", 0.0163, 0.289, 0.9485], ["La", 0.9498, 0.4582, 0.6809], ["O", 0.6914, 0.5588, 0.533], ["La", 0.8245, 0.7551, 0.7127], ["La", 0.1982, 0.0317, 0.6184], ["N", 0.7751, 0.2423, 0.4663], ["O", 0.138, 0.129, 0.986], ["O", 0.4147, 0.9798, 0.6283], ["O", 0.4397, 0.4107, 0.7122], ["O", 0.5034, 0.659, 0.7954], ["La", 0.6058, 0.8487, 0.806], ["La", 0.92, 0.2369, 0.7767], ["La", 0.6471, 0.1679, 0.8376], ["O", 0.6278, 0.1136, 0.4201], ["O", 0.0286, 0.6635, 0.7214], ["O", 0.6215, 0.7766, 0.575], ["O", 0.3006, 0.4688, 0.9543], ["N", 0.9259, 0.0028, 0.7483], ["N", 0.6384, 0.6192, 0.9749], ["La", 0.7694, 0.7866, 0.9155], ["O", 0.4571, 0.2445, 0.958], ["N", 0.8917, 0.8983, 0.6605], ["La", 0.2425, 0.2942, 0.7046], ["O", 0.8782, 0.4343, 0.8111], ["La", 0.1396, 0.8732, 0.9021], ["La", 0.6584, 0.3423, 0.6813], ["La", 0.9044, 0.1139, 0.9039], ["O", 0.8633, 0.1138, 0.8359], ["O", 0.82, 0.0367, 0.5567], ["O", 0.6183, 0.7212, 0.8701], ["O", 0.6357, 0.9784, 0.8725]]}, "structure_after_r2scan": {"lattice_angstrom": [[10.88, 0.0, 0.0], [0.0, 10.88, 0.0], [0.0, 0.0, 32.686]], "sites_fractional": [["Si", 0.0385, 0.0522, 0.421], ["Si", 0.1938, 0.2249, 0.4196], ["Si", 0.0122, 0.5124, 0.4148], ["Si", 0.2274, 0.7219, 0.4182], ["Si", 0.5111, 0.0087, 0.4157], ["Si", 0.7296, 0.2208, 0.4202], ["Si", 0.5226, 0.5209, 0.4182], ["Si", 0.7228, 0.745, 0.4193], ["Si", 0.118, 0.3718, 0.3727], ["Si", 0.3611, 0.128, 0.3794], ["Si", 0.1219, 0.8802, 0.3797], ["Si", 0.3732, 0.6208, 0.3756], ["Si", 0.6277, 0.3735, 0.3775], ["Si", 0.8784, 0.1242, 0.3757], ["Si", 0.6201, 0.8734, 0.3726], ["Si", 0.8705, 0.6328, 0.3777], ["Si", 0.995, 0.2483, 0.3318], ["Si", 0.249, 0.9981, 0.3349], ["Si", 0.9993, 0.7543, 0.3353], ["Si", 0.249, 0.4965, 0.3333], ["Si", 0.4959, 0.2489, 0.3361], ["Si", 0.7516, 0.9997, 0.3337], ["Si", 0.496, 0.7466, 0.3326], ["Si", 0.7511, 0.5007, 0.3348], ["Si", 0.125, 0.125, 0.2912], ["Si", 0.375, 0.375, 0.2912], ["Si", 0.125, 0.625, 0.2912], ["Si", 0.375, 0.875, 0.2912], ["Si", 0.625, 0.125, 0.2912], ["Si", 0.875, 0.375, 0.2912], ["Si", 0.625, 0.625, 0.2912], ["Si", 0.875, 0.875, 0.2912], ["Si", 0.0, 0.0, 0.2496], ["Si", 0.25, 0.25, 0.2496], ["Si", 0.0, 0.5, 0.2496], ["Si", 0.25, 0.75, 0.2496], ["Si", 0.5, 0.0, 0.2496], ["Si", 0.75, 0.25, 0.2496], ["Si", 0.5, 0.5, 0.2496], ["Si", 0.75, 0.75, 0.2496], ["Si", 0.125, 0.375, 0.208], ["Si", 0.375, 0.125, 0.208], ["Si", 0.125, 0.875, 0.208], ["Si", 0.375, 0.625, 0.208], ["Si", 0.625, 0.375, 0.208], ["Si", 0.875, 0.125, 0.208], ["Si", 0.625, 0.875, 0.208], ["Si", 0.875, 0.625, 0.208], ["Si", 0.0, 0.25, 0.1664], ["Si", 0.25, 0.0, 0.1664], ["Si", 0.0, 0.75, 0.1664], ["Si", 0.25, 0.5, 0.1664], ["Si", 0.5, 0.25, 0.1664], ["Si", 0.75, 0.0, 0.1664], ["Si", 0.5, 0.75, 0.1664], ["Si", 0.75, 0.5, 0.1664], ["Si", 0.125, 0.125, 0.1248], ["Si", 0.375, 0.375, 0.1248], ["Si", 0.125, 0.625, 0.1248], ["Si", 0.375, 0.875, 0.1248], ["Si", 0.625, 0.125, 0.1248], ["Si", 0.875, 0.375, 0.1248], ["Si", 0.625, 0.625, 0.1248], ["Si", 0.875, 0.875, 0.1248], ["Si", 0.0, 0.9986, 0.0808], ["Si", 0.2504, 0.2502, 0.0842], ["Si", 0.0023, 0.497, 0.084], ["Si", 0.2557, 0.7495, 0.0807], ["Si", 0.5035, 0.9944, 0.0834], ["Si", 0.752, 0.2516, 0.0819], ["Si", 0.4979, 0.5024, 0.0813], ["Si", 0.7522, 0.7521, 0.0839], ["Si", 0.1303, 0.3766, 0.0422], ["Si", 0.3757, 0.1221, 0.0447], ["Si", 0.1295, 0.8742, 0.0381], ["Si", 0.3864, 0.6337, 0.0355], ["Si", 0.6282, 0.3808, 0.0403], ["Si", 0.8796, 0.1308, 0.0381], ["Si", 0.6316, 0.8734, 0.0403], ["Si", 0.8829, 0.63, 0.0445], ["Si", 0.0296, 0.2379, 0.9979], ["Si", 0.2407, 0.0232, 0.9996], ["Si", 0.0275, 0.719, 0.9992], ["Si", 0.2411, 0.5129, 0.9999], ["Si", 0.5155, 0.2263, 0.0037], ["Si", 0.7326, 0.0217, 0.9996], ["Si", 0.5449, 0.7355, 0.9922], ["Si", 0.7471, 0.5291, 0.0021], ["La", 0.3422, 0.12, 0.4995], ["O", 0.4882, 0.9617, 0.4623], ["O", 0.4214, 0.6872, 0.6642], ["La", 0.4059, 0.9314, 0.6985], ["N", 0.131, 0.4575, 0.6495], ["O", 0.1255, 0.6074, 0.987], ["O", 0.1827, 0.0683, 0.6888], ["O", 0.9261, 0.9041, 0.8875], ["La", 0.4588, 0.708, 0.8865], ["O", 0.0731, 0.7117, 0.8289], ["La", 0.9935, 0.4948, 0.9187], ["N", 0.9612, 0.7771, 0.5498], ["La", 0.2634, 0.0816, 0.8225], ["O", 0.8344, 0.2432, 0.6718], ["La", 0.5425, 0.7096, 0.5056], ["O", 0.4796, 0.4834, 0.4643], ["La", 0.007, 0.5437, 0.7866], ["O", 0.1517, 0.4075, 0.8767], ["O", 0.3116, 0.8611, 0.8665], ["La", 0.0563, 0.661, 0.6017], ["O", 0.619, 0.6351, 0.4293], ["N", 0.543, 0.1555, 0.5274], ["O", 0.518, 0.5068, 0.8791], ["O", 0.9604, 0.4584, 0.4574], ["N", 0.2063, 0.2796, 0.4683], ["La", 0.2248, 0.6055, 0.6966], ["La", 0.7411, 0.0351, 0.6997], ["O", 0.3842, 0.6354, 0.5415], ["N", 0.6382, 0.3428, 0.6115], ["N", 0.6858, 0.5479, 0.6912], ["O", 0.8281, 0.5741, 0.8875], ["O", 0.1208, 0.0852, 0.8894], ["La", 0.698, 0.5548, 0.8275], ["La", 0.0611, 0.9124, 0.7102], ["La", 0.0984, 0.8663, 0.5038], ["O", 0.533, 0.3857, 0.7994], ["O", 0.6003, 0.8356, 0.7235], ["O", 0.7445, 0.8046, 0.4641], ["La", 0.7, 0.0365, 0.4965], ["O", 0.3873, 0.1875, 0.8758], ["La", 0.2389, 0.2627, 0.9208], ["O", 0.9817, 0.7482, 0.9527], ["O", 0.7706, 0.9817, 0.9534], ["O", 0.2342, 0.5612, 0.7713], ["La", 0.6521, 0.5622, 0.6084], ["La", 0.3395, 0.4325, 0.8209], ["O", 0.057, 0.2034, 0.5731], ["La", 0.4842, 0.1709, 0.6022], ["La", 0.8957, 0.5669, 0.5202], ["La", 0.8439, 0.2357, 0.5961], ["O", 0.2511, 0.8005, 0.7254], ["N", 0.3857, 0.2923, 0.5442], ["La", 0.2605, 0.5072, 0.4934], ["La", 0.2574, 0.7726, 0.7969], ["O", 0.8579, 0.5794, 0.6135], ["N", 0.6915, 0.1798, 0.7592], ["La", 0.9857, 0.2531, 0.4963], ["La", 0.5019, 0.0479, 0.918], ["La", 0.6178, 0.4091, 0.9312], ["La", 0.9288, 0.8787, 0.8138], ["O", 0.6164, 0.1177, 0.9902], ["La", 0.5109, 0.6067, 0.725], ["La", 0.4783, 0.2113, 0.7519], ["La", 0.7997, 0.8632, 0.5908], ["La", 0.6169, 0.3564, 0.5151], ["N", 0.1044, 0.5207, 0.5407], ["N", 0.0016, 0.0352, 0.4711], ["La", 0.2021, 0.3605, 0.5845], ["O", 0.2943, 0.9875, 0.9548], ["O", 0.2859, 0.2191, 0.6294], ["O", 0.2844, 0.2623, 0.7851], ["N", 0.4207, 0.0042, 0.7753], ["O", 0.119, 0.9488, 0.7901], ["O", 0.5233, 0.1285, 0.6852], ["La", 0.3841, 0.7771, 0.5996], ["O", 0.1247, 0.6098, 0.4285], ["O", 0.0359, 0.3591, 0.7331], ["O", 0.7177, 0.2574, 0.8992], ["O", 0.8185, 0.4541, 0.9661], ["O", 0.2722, 0.7495, 0.4645], ["O", 0.1818, 0.8062, 0.6328], ["O", 0.5153, 0.8119, 0.9492], ["O", 0.8192, 0.6879, 0.7855], ["O", 0.8436, 0.3626, 0.5399], ["O", 0.2391, 0.9702, 0.5443], ["O", 0.0076, 0.2836, 0.9505], ["La", 0.9338, 0.4485, 0.6781], ["O", 0.6731, 0.5666, 0.533], ["La", 0.8053, 0.7356, 0.7116], ["La", 0.1782, 0.0327, 0.612], ["N", 0.7637, 0.2349, 0.4698], ["O", 0.1384, 0.1326, 0.9884], ["O", 0.3914, 0.9742, 0.6235], ["O", 0.4117, 0.4092, 0.707], ["O", 0.4755, 0.6933, 0.8023], ["La", 0.5857, 0.8889, 0.798], ["La", 0.9039, 0.2105, 0.7703], ["La", 0.6554, 0.2146, 0.8327], ["O", 0.6211, 0.1123, 0.4205], ["O", 0.0064, 0.6354, 0.7149], ["O", 0.5931, 0.7835, 0.5736], ["O", 0.2807, 0.4525, 0.9573], ["N", 0.8784, 0.9629, 0.7474], ["N", 0.649, 0.627, 0.9768], ["La", 0.779, 0.7743, 0.9199], ["O", 0.4643, 0.2576, 0.9577], ["N", 0.8655, 0.8852, 0.6586], ["La", 0.2228, 0.2844, 0.6967], ["O", 0.8472, 0.4051, 0.8052], ["La", 0.1363, 0.887, 0.9071], ["La", 0.634, 0.3323, 0.6829], ["La", 0.896, 0.1176, 0.9018], ["O", 0.8633, 0.122, 0.834], ["O", 0.7847, 0.0573, 0.5635], ["O", 0.6459, 0.7548, 0.8646], ["O", 0.6005, 0.0198, 0.8601]]}, "definitions": "The barrier for holes is the channel's valence edge less the insulator's, and that for electrons is the insulator's conduction edge less the channel's. By our own rule, the glass's valence edge passes over one filled level for every 20 anions, which in oxides usually puts it 0.2 to 0.7 eV under the highest, and with nitrogen can put it further. Its conduction edge passes over up to as many empty levels that are spread over fewer than ten atoms.", "run_times": ["r²SCAN and HSE06 on the channel's crystal in our DFT code (8 atoms): 26 s on 16 vCPUs (Intel Xeon).", "melt, quench and vibrations of the glass with PET-MAD, 6 runs (92 atoms): 1,346 to 2,414 s each on 4 vCPUs (AMD EPYC).", "r²SCAN relaxation of the glass in our DFT code, 6 runs (92 atoms): 142 to 926 s each on 16 vCPUs (AMD EPYC, Intel Xeon).", "levels of the glass in our DFT code, once with HSE06 and twice with dielectric-dependent PBE0, 6 runs (92 atoms): 283 to 610 s each on 16 vCPUs (AMD EPYC, Intel Xeon).", "melt and quench of the insulator on the channel with PET-MAD, 10 runs (204 atoms): 476 to 1,217 s each on 16 vCPUs (AMD EPYC, Intel Xeon).", "r²SCAN relaxation of the stack in our DFT code, 10 runs (204 atoms): 162 to 418 s each on 16 vCPUs (AMD EPYC, Intel Xeon)."]}